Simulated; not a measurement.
{"formula": "Ag2ZnP2O7", "space_group": "P4_2/mnm", "property": "band gap", "method": {"name": "HSE06, without phonons or spin–orbit coupling, but for the values that name the coupling", "program": "dft"}, "structure": {"cell": {"a": 7.774, "c": 10.394}, "sites": [["Ag", "4f", 0.1375, 0.1375, 0], ["Ag", "4g", 0.3, 0.7, 0], ["Zn", "4d", 0, 0.5, 0.25], ["P", "8j", 0.362, 0.362, 0.2087], ["O", "4e", 0, 0, 0.3464], ["O", "8j", 0.3653, 0.3653, 0.3537], ["O", "16k", 0.0803, 0.6927, 0.3524]], "relaxed_in": "r²SCAN", "starting_structure": "a measured one from the Crystallography Open Database"}, "values": {"band_gap_eV": 4.04, "gap_type": "direct", "valence_top_at": "Γ", "conduction_bottom_at": "Γ", "least_direct_gap_eV": 4.04, "band_gap_with_spin_orbit_eV": 3.94}, "ground_state": {"method": "r²SCAN", "program": "dft", "energy_above_hull_meV_per_atom": 18, "band_gap_eV": 2.62, "magnetic_order": "none"}, "notes_on_the_results": {"notes": ["The gap with spin–orbit coupling is HSE06's, less the 0.10 eV that the coupling takes from the gap in r²SCAN on this structure."], "on_the_method": {"known_error": "In our tests on crystals other than halides to which it gave 4 to 6 eV, HSE06 missed 14 measured band gaps by 0.4 eV on average, nearly always too narrow, and 28 edges of absorption by as much, either way."}}, "run_times": {"this_property": ["HSE06 single point with band energies (48 atoms, 3×3×3 k-mesh, bands at 6 k-points): 82 s on 32 vCPUs (AMD EPYC).", "r²SCAN+SOC single point with band energies (48 atoms, 3×3×3 k-mesh, with a search for the band edges over many further k-points): 54 s on 16 vCPUs (AMD EPYC).", "Together these used 58 vCPU-minutes.", "Of these, the runs added for a study of the band edges with spin–orbit coupling (methods run: r²SCAN+SOC) used 14 vCPU-minutes.", "A calculation may also rest on runs that weren't added for it."]}}